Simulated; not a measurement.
{"formula": "ZnS", "space_group": "P6_3mc", "property": "dielectric response", "method": {"name": "r²SCAN perturbation theory, at 0 K", "program": "dft", "known_error": "In our tests against measurements, in r²SCAN, electronic permittivities of main-group and closed-shell compounds were typically 4% too high (65 crystals), and static ones under 20 were 4% off (85, mostly measured at room temperature)."}, "notes": ["The indices and the reflectance, at normal incidence, hold well below the gap and above the vibrations, and the polarisability is by Clausius and Mossotti's relation. A single permittivity is a mean over directions, and the single index and the reflectance follow from the mean electronic permittivity. The principal indices are listed lowest first, and the birefringence is their spread.", "Tensors have x along a and y in the plane of a and b, and a Born tensor is that of the atom at its site's listed position, with a row for each direction of the field.", "The listed frequencies are harmonic, at Γ and transverse, with each degenerate set given once. Stability away from Γ wasn't calculated.", "The static permittivity is for a cell that keeps its shape, so it leaves out any part from a piezoelectric strain.", "The remaining notes are on the crystal's structure and ground state.", "The gap in r²SCAN is typically 20 to 30% too narrow, by our tests."], "structure": {"cell": {"a": 3.806, "c": 6.245}, "sites": [["Zn", "2b", "1/3", "2/3", 0], ["S", "2b", "1/3", "2/3", 0.3743]], "relaxed_in": "r²SCAN", "starting_structure": "a measured one from the Crystallography Open Database"}, "values": {"static_permittivity": 8.4, "electronic_permittivity": 5.38, "ionic_permittivity": 3.02, "refractive_index": 2.32, "principal_refractive_indices": [2.312, 2.312, 2.335], "birefringence": 0.023, "reflectance_below_the_gap": 0.158, "electronic_polarisability_Å3_per_formula_unit": 5.55, "static_permittivity_tensor": [[8.23, 0, 0], [0, 8.23, 0], [0, 0, 8.74]], "electronic_permittivity_tensor": [[5.34, 0, 0], [0, 5.34, 0], [0, 0, 5.45]], "born_charges_e": [{"site": "Zn", "mean": 1.97, "tensor": [[1.94, 0, 0], [0, 1.94, 0], [0, 0, 2.03]]}, {"site": "S", "mean": -1.97, "tensor": [[-1.94, 0, 0], [0, -1.94, 0], [0, 0, -2.03]]}], "infrared_active_frequencies_cm-1": [271, 275], "permittivity_that_each_adds": [1.1, 1.92], "other_optical_frequencies_cm-1": [72, 196, 282, 339], "highest_polar_longitudinal_frequency_cm-1": 343}, "measured": ["The measured refractive index is 2.288, for light of 1.4 μm polarised along c, at room temperature (quoted by Durvasula and Murarka, GACIAC HB-84-01, 1984).", "The measured refractive index is 2.285, for light of 1.4 μm polarised in the basal plane, at room temperature (quoted by Durvasula and Murarka, GACIAC HB-84-01, 1984).", "An index that is measured with visible or near-infrared light lies above its long-wavelength limit, and the more so the nearer the light is to the gap.", "Measured on ZnS (phase not stated): electronic permittivity 5.13 (square of refractive index).", "Measured on ZnS (phase not stated): electronic permittivity 5.2 (optical dielectric constant).", "Measured on ZnS (ZnS type): electronic permittivity 5.07.", "Measured on ZnS (F-43m): highest zone-centre phonon 277 cm⁻¹ (Raman scattering at room temperature).", "Measured on ZnS (F-43m): highest zone-centre phonon 276.9 cm⁻¹ (inelastic neutron scattering at room temperature).", "Measured on ZnS (β, F-43m): refractive index 2.36 (single crystal, at 600 nm).", "Measured on ZnS (phase not stated): refractive index 2.4 (at 532 nm).", "Measured on ZnS (phase not stated): refractive index 2.35 (at 589 nm, 293 K).", "Measured on ZnS (wurtzite, P63mc): size of the birefringence 0.02.", "Measured on ZnS (wurtzite, P63mc): size of the birefringence 0.004 (single crystal, at 1400 nm).", "Measured on ZnS (F-43m): static permittivity 8.9 (300 K, oscillator fit to infrared reflectivity).", "Measured on ZnS (phase not stated): static permittivity 8.37 (298 K, at 10 kHz).", "Measured on ZnS (phase not stated): static permittivity 8.4 (radar frequency).", "Measured on ZnS (phase not stated): zone-centre LO phonon 349 cm⁻¹ (298 K, Raman scattering).", "Measured on ZnS (β, F-43m): zone-centre LO phonon 352 cm⁻¹.", "Measured on ZnS (cubic, F-43m): zone-centre LO phonon 352 cm⁻¹ (300 K)."], "ground_state": {"method": "r²SCAN", "program": "dft", "energy_above_hull_meV_per_atom": 0, "magnetic_order": "none"}, "notes_on_the_results": {"notes": ["Of the 3.02 that the ions add to the mean permittivity, 1.92 comes from the vibration at 275 cm⁻¹ (kinetic energy 67% S and 33% Zn) and 1.10 from that at 271 cm⁻¹ (67% S and 33% Zn). The polar vibrations' mean frequency, weighted by what each adds and taken over inverse squares, is 274 cm⁻¹.", "The lowest optical vibration's kinetic energy is 75% Zn and 25% S, and the highest one's 97% S."]}, "run_times": {"this_property": ["r²SCAN DFPT Γ-point phonons, permittivity and Born charges with their ground state (4 atoms, 245 k-points, 384-point k-mesh for the field's response in a reduced basis): 3.4 min on 4 vCPUs (Intel Xeon)."]}}